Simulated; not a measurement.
{"formula": "Pb2HgO2I2", "space_group": "C2/m", "property": "relaxed structure and formation energy", "method": {"name": "r²SCAN+rVV10", "program": "dft", "known_error": "On layered crystals in our tests, it missed measured formation enthalpies by 0.08 eV per atom and volumes by 1.9% on average. Its competing phases and elements may have used any of our builds. Put on one zero, their energies agreed within 0.13 meV per atom in nine of ten, but about one magnetic run in fifty ended in another state."}, "notes": ["A learned potential took the relaxation's first steps, and DFT finished it. No distortion of lower symmetry was looked for, except any that an order of spins or orbitals brings, so the crystal may be unstable against one.", "The values with spin–orbit coupling rest on a further run, with no atom moved. All the others leave it out. In our tests on four compounds of Pb, formation energies lay 0.12 eV per atom below measured enthalpies on average without the coupling, and 0.03 below with it.", "The hull is built from a list of measured and predicted phases of these elements, in the same method. Most of those were relaxed by a learned potential and then loosely by DFT, which in a few left the potential's cell as it was.", "Without spin–orbit coupling, which lowers free atoms of Tl, Pb, Bi and Po, the cohesive energy is too high.", "Our list of phases has no other structure of this formula, so none was compared.", "The gap in r²SCAN+rVV10 is typically 20 to 30% too narrow, by our tests.", "With spin–orbit coupling a gap in r²SCAN+rVV10 is usually too narrow, so it needn't be nearer the real one than the gap without."], "values": {"formation_energy_eV_per_atom": -0.907, "energy_above_hull_meV_per_atom": 0, "cohesive_energy_eV_per_atom": 3.13, "band_gap_eV": 2.07, "gap_is_direct": false, "least_direct_gap_eV": 2.27, "density_g_per_cm3": 8.34, "volume_Å3_per_atom": 25.61, "magnetic_order": "none", "formation_energy_with_spin_orbit_eV_per_atom": -0.823, "band_gap_with_spin_orbit_eV": 1.77, "least_direct_gap_with_spin_orbit_eV": 2.04, "dimensions_of_bonding": 2, "is_polar": false, "nearest_neighbours_Å": {"Hg–O": 2.07, "Pb–O": 2.34, "Hg–I": 3.29}, "neighbours": {"Pb": "3 O (1 at 2.34 and 2 at 2.45 Å) and 3 I (2 at 3.43 and 1 at 3.58 Å) [2 more I at 3.85 Å]", "Hg": "2 O at 2.07 Å (180° apart) and 4 I at 3.29 Å", "O": "1 Hg at 2.07 Å and 3 Pb (1 at 2.34 and 2 at 2.45 Å)", "I": "2 Hg at 3.29 Å and 3 Pb (2 at 3.43 and 1 at 3.58 Å)"}, "shortest_distances_of_other_pairs_Å": {"Pb–Hg": 3.66, "Pb–Pb": 3.77}, "lowest_mixture_of_other_formulas": [{"formula": "Pb3O4", "space_group": "Pbam", "share_of_atoms": 0.333, "formation_energy_eV_per_atom": -1.199, "structure_is_from": "the Materials Project"}, {"formula": "Pb3O2I2", "space_group": "Pnma", "share_of_atoms": 0.333, "formation_energy_eV_per_atom": -1.105, "structure_is_from": "the Materials Project"}, {"formula": "HgI", "space_group": "I4/mmm", "share_of_atoms": 0.191, "formation_energy_eV_per_atom": -0.295, "structure_is_from": "the Materials Project"}, {"formula": "HgI2", "space_group": "Cmc2_1", "share_of_atoms": 0.143, "formation_energy_eV_per_atom": -0.332, "structure_is_from": "the Materials Project"}], "energy_above_that_mixture_meV_per_atom": -35}, "structure": {"cell": {"a": 12.11, "b": 4.097, "c": 8.621, "beta": 123.05}, "sites": [["Pb", "4i", 0.19, 0, 0.7847], ["Hg", "2a", 0, 0, 0], ["O", "4i", 0.1895, 0, 0.056], ["I", "4i", 0.4264, 0, 0.6574]], "relaxed_in": "r²SCAN+rVV10", "before_relaxation": {"source": "a calculated one, made by putting other elements into a structure from the Materials Project or the Crystallography Open Database and relaxing it with the learned potential PET-OMat", "space_group": "C2/m", "cell": {"a": 12.184, "b": 4.205, "c": 8.807, "beta": 121.92}, "sites": [["Pb", "4i", 0.1907, 0, 0.7888], ["Hg", "2a", 0, 0, 0], ["O", "4i", 0.191, 0, 0.0579], ["I", "4i", 0.4272, 0, 0.6595]]}}, "notes_on_the_results": {"notes": ["Through its 3 O and 3 I, Pb shares a face with 1 Hg, edges with 4 Pb and 2 Hg, and corners with 4 Pb (Pb–I–Pb 131°) and 2 Hg. Through its 2 O and 4 I, Hg shares faces with 2 Pb, edges with 4 Pb and 2 Hg, and corners with 4 Pb.", "The strongest bonds, judged by their lengths, form layers, and the shortest contact between those is Pb–I at 3.85 Å.", "The formation energy is relative to fcc Pb, solid Hg, O₂ molecules and solid I₂.", "The relaxed crystal is itself among the listed phases, one from our own calculations.", "No moments survive from a start with parallel spins.", "The band gap is indirect, from the zone-boundary point k = (0, 0, 0.5) to a point near k = (0, 0.35, 0). The least direct gap lies at the zone-boundary point k = (0, 0, 0.5). Here k is in the reciprocal axes of the conventional cell."]}, "run_times": {"relaxation_and_ground_state": ["r²SCAN+rVV10 single point, 2 runs (7 atoms): 6 s (36 k-points) and 8 s (60 k-points, spin-polarised) on 4 vCPUs (Intel Xeon).", "r²SCAN+rVV10 relaxation (7 atoms, 60 k-points, 7 steps): 24 s on 4 vCPUs (Intel Xeon).", "r²SCAN+rVV10 relaxation (7 atoms, 216 k-points, 3 steps): 9 s on 16 vCPUs (AMD EPYC).", "r²SCAN+rVV10 single point with band energies (7 atoms, 60 k-points, bands at 107 k-points): 12 s on 16 vCPUs (Intel Xeon).", "r²SCAN+rVV10 single point with band energies, 2 runs (7 atoms, 60 k-points): 12 s (bands at 45 k-points) and 15 s (bands at 15 k-points) on 4 vCPUs (Intel Xeon).", "r²SCAN+rVV10+SOC single point with band energies, 2 runs (7 atoms, 36 k-points): 6 s (bands at 11 k-points) and 10 s (with a search for the band edges over many further k-points) on 16 vCPUs (AMD EPYC).", "Together these used 14 vCPU-minutes."]}}